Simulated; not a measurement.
{"formula": "BiPO4", "space_group": "P2_1/m", "property": "point defect", "of": {"defect": "Tb on Bi's site"}, "method": {"name": "HSE06 supercell at one k-point, with the atoms held where r²SCAN left them after a search in PBEsol, and corrected for its size, with the 4f electrons of Tb held in the core, as many as Tb³⁺ has", "program": "VASP 6.6.1, with our DFT code for the band gap and the permittivities, and pydefect 0.10.1 for the correction", "known_error": "This sort of defect wasn't checked systematically, but donors' levels deeper than 0.1 eV were 0.3 eV from measured ones on average, and anion vacancies' 0.5 eV; any level at which the 4f shell of Tb gains or loses an electron is missing, and so is any charge that needs one."}, "notes": ["Charges from +2 to −2 were calculated, in a supercell of 48 atoms whose images lie 9.5 Å apart. There, at one mean-value k-point, away from Γ, VASP relaxed 16 defect structures with PBEsol, and then, with r²SCAN, the best at each charge that the defect held. A relaxation stops, often at its first step in the second functional, once it is predicted to gain under 4 meV more in the first or 8 meV in the second, and that gain is counted. One that runs out of steps may have up to 50 meV left. The size correction (after Kumagai and Oba) uses a static permittivity of 9 to 33 by axis.", "An electron that might trap itself beside it wasn't sought.", "The remaining notes are on the crystal's structure and ground state.", "With spin–orbit coupling a gap in r²SCAN is usually too narrow, so it needn't be nearer the real one than the gap without."], "caution": "Some of these results are doubtful; see the notes after them.", "values": {"stable_charges": null, "transition_levels": null}, "structure": {"cell": {"a": 4.729, "b": 7.105, "c": 4.883, "beta": 96.7}, "sites": [["Bi", "2e", 0.1627, 0.25, 0.1398], ["P", "2e", 0.6933, 0.25, 0.6259], ["O", "2e", 0.3675, 0.25, 0.605], ["O", "2e", 0.7639, 0.25, 0.324], ["O", "4f", 0.1741, 0.5801, 0.2094]], "relaxed_in": "r²SCAN", "starting_structure": "a calculated one from the Materials Project"}, "ground_state": {"method": "r²SCAN", "program": "our DFT code", "energy_above_hull_meV_per_atom": 0, "magnetic_order": "none"}, "notes_on_the_results": {"notes": ["VASP then ran HSE06 on four of the defect's structures and on the perfect cell, with the atoms held. Those are the states that were stable in r²SCAN or might become so, and the hybrid hasn't tested any other charge. The valence-band top is the perfect cell's highest level, moved by r²SCAN's step from its k-point to the true top, and the gap of 5.3 eV is HSE06's by our DFT code. These values leave out spin–orbit coupling, which narrows the ground state's gap by 0.65 eV.", "Its levels in HSE06 aren't settled, since the study in r²SCAN, with self-interaction taken out, traps a hole on it, and the hybrid binds it less than that study does, and by under 0.6 eV if at all, on a structure from that study.", "Counting from the valence-band top, the study from r²SCAN's energies, in the same gap, has (+1/0) at 0.55 eV; (0/−1) at 4.54 eV; (−1/−2) at 5.05 eV. That study's energy at a charge of +1 isn't plain r²SCAN's, whose self-interaction tends to spread a carrier. The trapped hole's energy is taken from its orbital, as calculated in the same structure without that carrier. Not all of that study's levels are settled.", "These further numbers aren't settled. By HSE06's own states, at +1, 0, −1 and −2, (+1/0) lies 0.16 eV inside the valence band, (0/−1) lies 0.74 eV below the conduction-band bottom and (−1/−2) lies 0.19 eV below the conduction-band bottom.", "The remaining notes are on the crystal's structure and ground state.", "The crystal's relaxation moved far from the starting structure.", "Without spin–orbit coupling, a wide gap in r²SCAN of an oxide of Bi is typically within about 10% of the measured edge of absorption."]}, "run_times": {"this_property": ["Our DFT code, r²SCAN single point (12 atoms, 60 k-points): 10 s on 4 vCPUs (Intel Xeon).", "Our DFT code, HSE06 single point with band energies (12 atoms, 45 k-points, bands at 8 k-points): 61 s on 16 vCPUs (AMD EPYC).", "Our DFT code, r²SCAN single point with band energies (12 atoms, 108 k-points, bands at 4 k-points): 9 s on 4 vCPUs (AMD EPYC).", "Our DFT code, r²SCAN DFPT Γ-point phonons, permittivity and Born charges with their ground state (12 atoms, 60 k-points, further k-points of its own for the field's response): 26 s on 16 vCPUs (AMD EPYC).", "pydefect, finite-size charge corrections, 25 runs: 2 to 3 s each on 4 vCPUs (AMD EPYC), summing to 53 s.", "Its runs, timed or not, include those on the perfect crystal, and the semilocal search for the defect's structures."]}}